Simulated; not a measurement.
{"formula": "LiEuLuSe3", "space_group": "C2/m", "property": "magnetic ground state among collinear orders", "method": {"name": "r²SCAN", "program": "dft", "known_error": "On compounds whose moments are Eu's in our tests, it told rightly whether a magnet has a net moment or is an antiferromagnet in 40 of 65, gave a net moment to 25 of the 51 antiferromagnets, and gave moments to all 6 that have no magnetic order. Its competing phases and elements may have used any of our builds. Put on one zero, their energies agreed within 0.13 meV per atom in nine of ten, but about one magnetic run in fifty ended in another state."}, "notes": ["The moments are spins alone, and a site's is that within a sphere whose radius is about 0.4 of its atom's shortest bond.", "A label such as Se1 counts that element's sites, in the structure's order.", "r²SCAN can make the volume of a compound of divalent Eu 5% too small.", "r²SCAN can choose the wrong magnetic order in a metal."], "caution": "Some of these results are doubtful; see the notes after them.", "values": {"magnetic_order": "antiferromagnetic", "kind_of_order_is_decided_in_this_method": false, "net_moment_μB_per_formula_unit": 0.0, "site_moments_μB": {"Eu": [6.84, -6.84], "Se1": [0.05, -0.05]}, "list_of_orders": [{"order": "the ground state's order (spins opposed in none of the Eu–Eu pairs at 4.55 Å, all at 4.86 Å, none at 6.08 Å and all at 7.76 Å)", "energy_meV_per_magnetic_atom": -0.5}, {"order": "spins opposed in none of the Eu–Eu pairs at 4.55 Å, none at 4.86 Å, none at 6.08 Å and all at 7.76 Å", "energy_meV_per_magnetic_atom": -0.2}, {"order": "spins opposed in all of the Eu–Eu pairs at 4.55 Å, none at 4.86 Å, all at 6.08 Å and none at 7.76 Å", "energy_meV_per_magnetic_atom": 0.0}, {"order": "spins opposed in all of the Eu–Eu pairs at 4.55 Å, none at 4.86 Å, all at 6.08 Å and all at 7.76 Å", "energy_meV_per_magnetic_atom": 0.0}, {"order": "parallel spins", "energy_meV_per_magnetic_atom": 0}]}, "structure": {"cell": {"a": 17.404, "b": 4.036, "c": 8.51, "beta": 104.11}, "sites": [["Li", "4i", 0.0052, 0, 0.7001], ["Eu", "4i", 0.3651, 0, 0.9337], ["Lu", "4i", 0.334, 0, 0.4132], ["Se", "2a", 0, 0, 0], ["Se", "2d", 0, 0.5, 0.5], ["Se", "4i", 0.1682, 0, 0.3572], ["Se", "4i", 0.176, 0, 0.8165]], "relaxed_in": "r²SCAN", "starting_structure": "a calculated one from the Open Quantum Materials Database"}, "ground_state": {"method": "r²SCAN", "program": "dft", "energy_above_hull_meV_per_atom": 23}, "notes_on_the_results": {"notes": ["By their coarse meshes of k-points, the list's energies can be several meV off.", "The magnetic order is undecided, since the lowest states are too close to rank with confidence. One of them has a net moment of 7.0 μB per formula unit, and the values are for another. Spins are parallel out to 4.55 Å, and opposed in all of the Eu–Eu pairs at 4.86 Å and in none at 6.08 Å. The spins form (100) layers 3.9 to 4.6 Å apart, two up and two down. The pairs that Se bridges at over 140° are Eu–Se–Eu at 6.08 Å (180°), all parallel.", "This is the lowest state found from ten collinear starts. The list's distances and energies, per Eu, are from rougher runs with fewer k-points, on the structure relaxed from parallel spins. With the full k-points, and relaxed only where that promised a gain, this state lies 0.4 meV per Eu below parallel spins. Relaxing this order promised next to no gain, so its structure is the one to which the parallel start relaxed. The list leaves out further states, from +0.1 up.", "r²SCAN puts europium's filled 4f states too high, which often closes a gap. In that functional the crystal's electrons nearly fill whole bands, so the real one may well be a semiconductor."]}}